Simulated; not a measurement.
{"formula": "HfTiIr2Sb2", "space_group": "Pm", "property": "Bader charges", "method": {"name": "r²SCAN, with Bader's analysis of the density", "program": "our DFT code", "known_error": "In our tests on over 100 crystals, our DFT code's and VASP's mean charges of an element differed by 0.01 e in the median, and by about 0.3 e at most, in perchlorates, where our DFT code's match a calculation with all the electrons."}, "notes": ["Sites are numbered by element in the order of the structure's list, and are given only where an element's atoms differ by 0.05 e or more.", "A Bader charge is not an oxidation state: in a salt it's usually smaller, and in an alloy it also counts how the atoms share the space.", "Our own script averages the atoms' charges, and gives any maximum of the density on a bond between two like atoms of a non-metal or metalloid to those atoms.", "The values leave out spin–orbit coupling.", "The remaining notes are on the crystal's structure and ground state.", "With spin–orbit coupling a gap in r²SCAN is usually too narrow, so it needn't be nearer the real one than the gap without."], "caution": "The crystal's structure or ground state is in some doubt; see the notes after the results.", "values": {"mean_charges_e": {"Hf": 1.76, "Ti": 1.52, "Ir": -1.73, "Sb": 0.09}, "charges_of_unlike_sites_e": {"Ir1": -1.76, "Ir2": -1.72, "Ir3": -1.69, "Ir4": -1.73, "Ir5": -1.73, "Ir6": -1.75, "Ir7": -1.66, "Ir8": -1.76, "Sb1": 0.13, "Sb2": 0.05, "Sb3": 0.15, "Sb4": 0.11, "Sb5": 0.0, "Sb6": 0.1, "Sb7": 0.05, "Sb8": 0.09}, "mean_basin_volumes_Å3": {"Hf": 14.0, "Ti": 10.9, "Ir": 24.8, "Sb": 22.9}}, "structure": {"cell": {"a": 8.796, "b": 4.401, "c": 13.192, "beta": 109.47}, "sites": [["Hf", "1a", 0, 0, 0], ["Hf", "1a", 0.2501, 0, 0.4972], ["Hf", "1a", 0.5019, 0, 0], ["Hf", "1b", 0.1236, 0.5, 0.7471], ["Ti", "1a", 0.7497, 0, 0.4988], ["Ti", "1b", 0.3764, 0.5, 0.25], ["Ti", "1b", 0.6264, 0.5, 0.7487], ["Ti", "1b", 0.8756, 0.5, 0.25], ["Ir", "1a", 0.0564, 0, 0.6201], ["Ir", "1a", 0.3158, 0, 0.1277], ["Ir", "1a", 0.5664, 0, 0.6239], ["Ir", "1a", 0.8145, 0, 0.129], ["Ir", "1b", 0.1873, 0.5, 0.3703], ["Ir", "1b", 0.4412, 0.5, 0.8718], ["Ir", "1b", 0.6867, 0.5, 0.3743], ["Ir", "1b", 0.933, 0.5, 0.8727], ["Sb", "1a", 0.126, 0, 0.249], ["Sb", "1a", 0.3771, 0, 0.7466], ["Sb", "1a", 0.6268, 0, 0.2528], ["Sb", "1a", 0.8721, 0, 0.7476], ["Sb", "1b", 0.2516, 0.5, 0.0005], ["Sb", "1b", 0.5031, 0.5, 0.4989], ["Sb", "1b", 0.7514, 0.5, 0.0018], ["Sb", "1b", 0.9957, 0.5, 0.4948]], "relaxed_in": "r²SCAN", "starting_structure": "a calculated one from the Open Quantum Materials Database"}, "ground_state": {"method": "r²SCAN", "program": "our DFT code", "energy_above_hull_meV_per_atom": 8, "magnetic_order": "none"}, "notes_on_the_results": {"notes": ["The remaining notes are on the crystal's structure and ground state.", "The ground state's band edges weren't searched for again with spin–orbit coupling, so its gap with that may be too wide.", "Without spin–orbit coupling, a narrow gap in r²SCAN of a compound of Sb, Te, Hg or Tl can be too wide as well as too narrow."]}, "run_times": {"this_property": ["Our DFT code, r²SCAN single point with Bader charges (24 atoms, 72 k-points): 57 s on 16 vCPUs (AMD EPYC)."]}}